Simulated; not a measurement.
{"reaction": "WCl5(NEt2) → WCl5 + NEt2", "what": "Loss of NEt2 from pentachloro(diethylamido)tungsten as a radical, in the gas", "ligands": {"NEt2": "diethylamido"}, "about": "Each species is calculated as one uncharged molecule in vacuum, in its lowest form found, whatever its form in a real solid, liquid or vapour. Molecules are chosen to fill series, and some have never been made.", "series": ["Loss of X from WCl5X as a radical, in the gas", "Loss of NEt2 from W(NEt2)Z5 as a radical, in the gas"], "method": {"program": "The DFT code, in Gaussian basis sets, with all electrons and scalar relativity (X2C).", "structures": "Shapes, conformers and spins were searched with the learned potential OrbMol-v2. The lowest few of each spin were then relaxed in PBE0-D3(BJ), which also gave the harmonic vibrations. That used x2c-TZVPPall on C and H, and the energies' basis on other atoms.", "energies": "Single points on those structures, each with a search for lower electronic states, in x2c-TZVPPall (quadruple zeta from K on) with added diffuse functions, and with no counterpoise correction. Open shells are unrestricted, and so is a singlet where that lowers it. Each species has the spin that is lowest in ωB97M-V, which is the main method. ωB97M(2) is a double hybrid. Its second-order term can fail badly for a partly filled d shell, above all in the first row.", "CCSD(T)": "On restricted Hartree–Fock orbitals, in x2c-TZVPPall, plus MP2's change on going to x2c-QZVPPall with added diffuse functions. Hf to Hg instead have cc-pwCVTZ-PP and cc-pwCVQZ-PP, with core potentials. The valence is correlated, with any shells just under it, and the rest is frozen. It isn't extrapolated to a complete basis.", "thermal_terms": "An ideal gas at 1 bar, of rigid rotors with PBE0-D3(BJ)'s unscaled harmonic vibrations. The entropy of modes under about 100 cm⁻¹ is damped by Grimme's formula. Only one conformer counts, so entropies and free energies of floppy molecules are rough. All the methods share these terms, and the spin–orbit shift.", "charges_and_bond_orders": "Intrinsic charges and spin populations come from the DFT code's own form of intrinsic atomic orbitals, and bond orders are Wiberg–Mayer indices in similar orbitals.", "spin_orbit_coupling": "Its shift is that of self-consistent two-component PBE0, in a triple-zeta basis with spin–orbit core potentials on heavy atoms. A light degenerate radical has its first-order lowering instead, and a free F, Cl or Br atom has its hydride's shift plus that lowering (an atom's from the DFT code's built-in PBE atom)."}, "check_against_measurements": "This reaction counts as unchecked, as the check had too few cases like it. On 30 measured transition metals' bond enthalpies (nearly all to F, Cl or methyl, and none of them to Zr or Hf), ωB97M-V is off by a mean of 18 kJ/mol (4.8%), and passes the marks that were set beforehand.", "check_of_the_search": "Of 139 random reactions that were searched again, with 2.5 times the effort and other random starts, 0 of 263 species and 2 of 32 saddles came out over 4 kJ/mol lower. The largest fall in a barrier was 41 kJ/mol (13%). The reaction enthalpies moved by a mean of 0.1 kJ/mol (0.04%). That leaves out 1 whose repeat hadn't ended.", "doubts": ["WCl5 has a degenerate ground state, whose spin–orbit lowering (about 13 kJ/mol to first order) is treated only roughly, and may be missed in part or wholly. Every method shares that error.", "Some of these results are doubtful; see the notes after them."], "products_less_reactants": {"enthalpy_at_298_K_kJ_per_mol": {"ωB97M-V": 178.2, "PBE0-D3(BJ)": 194.5, "r²SCAN-D4": 205.4, "ωB97M(2)": 222.4, "CCSD(T)": 220.7}, "agreement": "The 5 values agree on its sign. They span 44 kJ/mol, or 25% of ωB97M-V's.", "its_parts_kJ_per_mol": {"ωB97M-V electronic energy": 201.2, "spin–orbit shift": -9.1, "PBE0-D3(BJ) zero-point energy": -16.0, "heating to 298 K": 2.2}, "PBE0-D3(BJ)_entropy_at_298_K_J_per_mol_K": 204, "ωB97M-V_Gibbs_energy_at_1_bar_kJ_per_mol": {"298 K": 117, "500 K": 76, "700 K": 37}, "D3(BJ)_dispersion's_part_of_PBE0's_value_kJ_per_mol": 35.7}, "the_broken_bond_in_PBE0-D3(BJ)": {"ligand": "NEt2", "distances_Å": {"W–N": 1.928}, "bond_order": 1.15, "relaxed_force_constant_N_per_m": 378, "ligand's_intrinsic_charge_e": 0.07, "ligand's_Bader_charge_e": -0.14, "electronic_energy_to_part_the_unrelaxed_fragments_kJ_per_mol": 346, "their_relaxation_afterwards_kJ_per_mol": {"the rest": -109, "the ligand": -19}}, "ceilings_on_the_rate": {"method": "A rough ceiling, as no path was searched: the equilibrium constant, times the rate at which the two products would rejoin if every collision of hard spheres 5 Å across did so, and at most kT/h. A barrier to rejoining, a change of spin or the need to line up makes the real rate lower, perhaps by powers of ten. It's the forward rate alone, in the high-pressure limit, so a small molecule at a reactor's pressure can be far slower, and a surface far faster. The rates aren't checked against measurements, and an error of 10 kJ/mol changes one 8-fold at 300 °C. The methods share their entropies, whose error can be tenfold too, and isn't in the spread.", "200 °C": {"log10_of_the_rate_per_s": {"ωB97M-V": 0.7, "PBE0-D3(BJ)": -1.1, "r²SCAN-D4": -2.3, "ωB97M(2)": -4.2, "CCSD(T)": -4.0}, "spread_across_methods_in_powers_of_ten": 4.9, "in_ωB97M-V": {"set_by": "the products' parting", "ΔH_kJ_per_mol": 177, "log10_of_the_prefactor_of_exp(−ΔH/RT)_per_s": 20.1}}, "300 °C": {"log10_of_the_rate_per_s": {"ωB97M-V": 4.0, "PBE0-D3(BJ)": 2.5, "r²SCAN-D4": 1.5, "ωB97M(2)": 0.0, "CCSD(T)": 0.1}, "spread_across_methods_in_powers_of_ten": 4.0, "in_ωB97M-V": {"set_by": "the products' parting", "ΔH_kJ_per_mol": 175, "log10_of_the_prefactor_of_exp(−ΔH/RT)_per_s": 20.0}}, "400 °C": {"log10_of_the_rate_per_s": {"ωB97M-V": 6.4, "PBE0-D3(BJ)": 5.1, "r²SCAN-D4": 4.3, "ωB97M(2)": 2.9, "CCSD(T)": 3.1}, "spread_across_methods_in_powers_of_ten": 3.4, "in_ωB97M-V": {"set_by": "the products' parting", "ΔH_kJ_per_mol": 174, "log10_of_the_prefactor_of_exp(−ΔH/RT)_per_s": 19.9}}}, "species": [{"species": "WCl5(NEt2)", "name": "pentachloro(diethylamido)tungsten", "formula": "C4H10Cl5NW", "spin": "singlet", "starts_relaxed": {"by the learned potential": 32, "by DFT, until clearly higher": 2}, "in_PBE0-D3(BJ)": {"bonds_to_the_centre": [{"ligand": "Cl", "count": 4, "distances_Å": {"W–Cl": 2.303}, "bond_order": 0.88, "relaxed_force_constant_N_per_m": 197, "ligand's_intrinsic_charge_e": -0.28}, {"ligand": "Cl", "count": 1, "distances_Å": {"W–Cl": 2.327}, "bond_order": 0.82, "relaxed_force_constant_N_per_m": 200, "ligand's_intrinsic_charge_e": -0.33}, {"ligand": "NEt2", "count": 1, "distances_Å": {"W–N": 1.928}, "bond_order": 1.15, "relaxed_force_constant_N_per_m": 378, "ligand's_intrinsic_charge_e": 0.07}], "angles_degrees": {"Cl–W–Cl": [89, 91, 178, 179], "Cl–W–N": [91, 180]}, "centre's_charge_e": {"intrinsic": 1.41, "Bader": 2.62}, "dipole_moment_D": 5.97, "highest_filled_level_eV": -7.93, "orbital_gap_eV": 3.45, "zero_point_energy_kJ_per_mol": 385.5, "entropy_at_298_K_J_per_mol_K": 540, "strongest_harmonic_infrared_bands_[cm⁻¹,km/mol]": [[331, 64], [357, 311], [912, 47], [1030, 53], [3068, 54]], "atoms_Å": "W 0.000 0.000 0.000; Cl 2.014 0.048 1.116; Cl -1.089 -0.224 2.021; Cl -0.144 2.312 0.220; Cl 1.084 0.294 -2.014; Cl -2.017 0.010 -1.111; C 1.968 -3.409 0.535; C 0.617 -2.800 0.873; N 0.119 -1.916 -0.182; C -0.282 -2.642 -1.389; C -1.546 -3.461 -1.185; H 1.913 -4.101 -0.305; H 2.331 -3.964 1.400; H 2.694 -2.630 0.302; H 0.687 -2.231 1.795; H -0.129 -3.583 1.036; H 0.551 -3.285 -1.686; H -0.430 -1.923 -2.189; H -1.398 -4.286 -0.488; H -2.357 -2.832 -0.818; H -1.850 -3.885 -2.143"}}, {"species": "WCl5", "name": "tungsten pentachloride", "formula": "Cl5W", "spin": "doublet", "⟨S²⟩_in_ωB97M-V": 0.755, "starts_relaxed": {"by the learned potential": 16, "by DFT, until clearly higher": 6}, "in_PBE0-D3(BJ)": {"bonds_to_the_centre": [{"ligand": "Cl", "count": 2, "distances_Å": {"W–Cl": 2.3}, "bond_order": 0.88, "relaxed_force_constant_N_per_m": 226, "ligand's_intrinsic_charge_e": -0.32}, {"ligand": "Cl", "count": 2, "distances_Å": {"W–Cl": 2.233}, "bond_order": 1.04, "relaxed_force_constant_N_per_m": 250, "ligand's_intrinsic_charge_e": -0.21}, {"ligand": "Cl", "count": 1, "distances_Å": {"W–Cl": 2.219}, "bond_order": 1.07, "relaxed_force_constant_N_per_m": 264, "ligand's_intrinsic_charge_e": -0.18}], "angles_degrees": {"Cl–W–Cl": [89, 91, 116, 122, 177]}, "centre's_charge_e": {"intrinsic": 1.24, "Bader": 2.3}, "centre's_intrinsic_spin_population": 0.86, "dipole_moment_D": 0.67, "highest_filled_level_eV": -6.97, "orbital_gap_eV": 2.32, "zero_point_energy_kJ_per_mol": 17.0, "entropy_at_298_K_J_per_mol_K": 407, "strongest_harmonic_infrared_bands_[cm⁻¹,km/mol]": [[120, 22], [369, 156], [397, 149], [417, 9], [426, 81]], "atoms_Å": "W 0.000 0.000 0.000; Cl 0.737 0.326 -2.154; Cl -2.106 0.159 -0.725; Cl -0.787 -0.233 2.148; Cl 1.057 -1.947 0.122; Cl 0.979 1.917 0.596"}}, {"species": "NEt2", "name": "diethylaminyl radical", "formula": "C4H10N", "smiles": "CC[N]CC", "spin": "doublet", "⟨S²⟩_in_ωB97M-V": 0.754}], "notes_on_the_results": {"doubts": ["ωB97M-V's reaction energy is 42 kJ/mol below CCSD(T)'s 244 (both electronic), so the main value is unsure."]}, "run_times": ["search over shapes, conformers and spins, with the learned potential OrbMol-v2, 3 runs (6 to 21 atoms): 15 to 120 s each on 4 vCPUs (AMD EPYC).", "PBE0-D3(BJ) relaxations and vibrations, in the DFT code (21 atoms): 470 s on 16 vCPUs (AMD EPYC).", "single points in four functionals, with PBE0's charges and bond orders, in the DFT code (21 atoms): 470 s on 16 vCPUs (AMD EPYC).", "PBE0-D3(BJ) relaxations and vibrations, in the DFT code, 2 runs (6 to 15 atoms): 48 to 1,772 s each on 4 vCPUs (AMD EPYC).", "single points in four functionals, with PBE0's charges and bond orders, in the DFT code, 2 runs (6 to 15 atoms): 64 to 186 s each on 4 vCPUs (AMD EPYC).", "PBE0 single points without and with spin–orbit coupling, in the DFT code (21 atoms): 57 s on 8 vCPUs (AMD EPYC).", "CCSD(T) in a triple-zeta basis, and MP2 in a quadruple-zeta one, in the DFT code (21 atoms): 49 s on one H200.", "PBE0 single points without and with spin–orbit coupling, in the DFT code, 2 runs (6 to 15 atoms): 57 to 89 s each on 4 vCPUs (AMD EPYC).", "CCSD(T) in a triple-zeta basis, and MP2 in a quadruple-zeta one, in the DFT code, 2 runs (6 to 15 atoms): 129 to 639 s each on 16 vCPUs (AMD EPYC).", "PBE0-D3(BJ) single points of the two unrelaxed fragments, in the DFT code (6 atoms): 49 s on 8 vCPUs (AMD EPYC)."]}